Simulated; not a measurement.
{"formula": "FeRh2Ir", "space_group": "Cmmm", "property": "relaxed structure and formation energy", "method": {"name": "r²SCAN", "program": "dft", "known_error": "On magnetic metals in our tests, it missed measured formation enthalpies by 0.08 eV per atom and volumes by 2% on average. Its competing phases and elements may have used any of our builds. Put on one zero, their energies agreed within 0.13 meV per atom in nine of ten, but about one magnetic run in fifty ended in another state."}, "notes": ["A learned potential took the relaxation's first steps, and DFT finished it. No distortion of lower symmetry was looked for, except any that an order of spins or orbitals brings, so the crystal may be unstable against one.", "The values with spin–orbit coupling rest on a further run, with no atom moved and the spins started along c. All the others leave it out.", "The hull is built from a list of measured and predicted phases of these elements, in the same method. Most of those were relaxed by a learned potential and then loosely by DFT, which in a few left the potential's cell as it was.", "In our tests the cohesive energies of 22 transition metals missed by 0.4 eV per atom on average, and a compound carries its elements' errors in proportion.", "The states at the Fermi level are averaged over about 0.1 eV.", "The formation energy is relative to ferromagnetic bcc Fe, fcc Rh and fcc Ir.", "Our list of phases has no other structure of this formula, so none was compared.", "r²SCAN puts the magnetic metals Cr, Fe and Co too low in energy beside many of their compounds, so one that has been made can seem unstable, most of all where that element is among its competing phases. In our tests, the formation energies of CoSb, Co₂P, Zr₂Co, HfCo₂, FeGe, FeSi and Cr₃Si lay about 0.1 to 0.2 eV per atom above measured ones, but those of Pt's alloys with Cr or Fe (CrPt₃, FePt, FePt₃ and Fe₃Pt) lay about as far below.", "r²SCAN can give a metal moments that are too large, or that the real one lacks, and can choose the wrong order."], "values": {"formation_energy_eV_per_atom": -0.121, "energy_above_hull_meV_per_atom": 11, "cohesive_energy_eV_per_atom": 5.79, "band_gap_eV": 0.0, "states_at_fermi_level_per_eV_per_atom": 0.87, "unenhanced_sommerfeld_coefficient_mJ_per_K2_per_mol_of_atoms": 2.04, "density_g_per_cm3": 13.87, "volume_Å3_per_atom": 13.58, "magnetic_order": "antiferromagnetic", "kind_of_order_is_decided_in_this_method": true, "net_moment_μB_per_formula_unit": 0.0, "formation_energy_with_spin_orbit_eV_per_atom": -0.126, "band_gap_with_spin_orbit_eV": 0.0, "states_at_fermi_level_with_spin_orbit_per_eV_per_atom": 0.87, "dimensions_of_bonding": 3, "is_polar": false, "nearest_neighbours_Å": {"Fe–Rh": 2.67, "Rh–Ir": 2.67}, "neighbours": {"Fe": "8 Rh at 2.67 Å, 2 Ir at 2.69 Å and 2 Fe at 2.69 Å [cuboctahedron]", "Rh": "4 Ir at 2.67 Å, 4 Fe at 2.67 Å and 4 Rh at 2.69 Å [cuboctahedron]", "Ir": "8 Rh at 2.67 Å, 2 Fe at 2.69 Å and 2 Ir at 2.69 Å [cuboctahedron]"}, "lowest_mixture_of_other_formulas": [{"formula": "FeRh", "space_group": "Pm-3m", "share_of_atoms": 0.444, "formation_energy_eV_per_atom": -0.235, "structure_is_from": "the Materials Project"}, {"formula": "RhIr2", "space_group": "Immm", "share_of_atoms": 0.333, "formation_energy_eV_per_atom": -0.027, "structure_is_from": "Alexandria"}, {"formula": "FeRh6Ir", "space_group": "Fm-3m", "share_of_atoms": 0.222, "formation_energy_eV_per_atom": -0.083, "structure_is_by_analogy": true}], "energy_above_that_mixture_meV_per_atom": 11}, "structure": {"cell": {"a": 5.374, "b": 7.503, "c": 2.695}, "sites": [["Fe", "2a", 0, 0, 0], ["Rh", "4f", 0.25, 0.25, 0.5], ["Ir", "2b", 0.5, 0, 0]], "relaxed_in": "r²SCAN", "before_relaxation": {"source": "a calculated one from the Alexandria database", "space_group": "Cmmm", "cell": {"a": 5.401, "b": 7.591, "c": 2.722}, "sites": [["Fe", "2a", 0, 0, 0], ["Rh", "4f", 0.25, 0.25, 0.5], ["Ir", "2b", 0.5, 0, 0]]}}, "run_times": {"relaxation_and_ground_state": ["The learned potential PET-OMat, first guess at the structure, which DFT may not use (4 atoms): 7 s on 4 vCPUs (AMD EPYC).", "r²SCAN single point, 10 runs: from 6 s (4 atoms, 144 k-points, spin-polarised) to 23 s (8 atoms, 432 k-points, spin-polarised, light settings) on 4 vCPUs (Intel Xeon), summing to 2.6 min.", "r²SCAN single point, 8 runs (spin-polarised): from 10 s (8 atoms, 432 k-points, light settings) to 2.2 min (16 atoms, 1,152 k-points) on 16 vCPUs, summing to 4.3 min.", "r²SCAN relaxation, 7 runs (spin-polarised): from 9 s (8 atoms, 360 k-points, 5 steps) to 92 s (16 atoms, 1,152 k-points, 4 steps) on 16 vCPUs, summing to 4.0 min.", "r²SCAN single point with band energies (8 atoms, 2,304 k-points, bands at 345 k-points, spin-polarised): 30 s on 16 vCPUs (AMD EPYC).", "r²SCAN single point with density of states (8 atoms, 220 k-points, 1,760-point k-mesh for the density of states, spin-polarised): 12 s on 16 vCPUs (AMD EPYC).", "r²SCAN+SOC single point with density of states (8 atoms, 220 k-points, 1,760-point k-mesh for the density of states): 60 s on 16 vCPUs (Intel Xeon).", "Together these used 2.9 vCPU-hours."]}}